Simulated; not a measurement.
{"formula": "AlSbO4", "space_group": "I4_1md", "property": "Bader charges", "method": {"name": "r²SCAN, with Bader's analysis of the density", "program": "our DFT code", "known_error": "In our tests on over 100 crystals, our DFT code's and VASP's mean charges of an element differed by 0.01 e in the median, and by about 0.3 e at most, in perchlorates, where our DFT code's match a calculation with all the electrons."}, "notes": ["Sites are numbered by element in the order of the structure's list, and are given only where an element's atoms differ by 0.05 e or more.", "A Bader charge is not an oxidation state: in a salt it's usually smaller, and in an alloy it also counts how the atoms share the space.", "Our own script averages the atoms' charges, and gives any maximum of the density on a bond between two like atoms of a non-metal or metalloid to those atoms.", "The values leave out spin–orbit coupling.", "The remaining notes are on the crystal's structure and ground state.", "The gap in r²SCAN is typically 20 to 30% too narrow, by our tests."], "values": {"mean_charges_e": {"Al": 2.6, "Sb": 3.13, "O": -1.43}, "charges_of_unlike_sites_e": {"O1": -1.38, "O2": -1.49}, "mean_basin_volumes_Å3": {"Al": 3.3, "Sb": 8.7, "O": 12.3}}, "structure": {"cell": {"a": 6.418, "c": 5.952}, "sites": [["Al", "4a", 0, 0, 0], ["Sb", "4a", 0, 0, 0.4858], ["O", "8b", 0, 0.1903, 0.75], ["O", "8b", 0, 0.1986, 0.2375]], "relaxed_in": "r²SCAN", "starting_structure": "a calculated one from the Open Quantum Materials Database"}, "ground_state": {"method": "r²SCAN", "program": "our DFT code", "energy_above_hull_meV_per_atom": 0, "magnetic_order": "none"}, "run_times": {"this_property": ["Our DFT code, r²SCAN single point with Bader charges (12 atoms, 7×7×7 k-mesh): 13 s on 4 vCPUs (AMD EPYC)."]}}